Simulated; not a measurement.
{"molecule": "SiMe(NH2)3", "what": "How triamino(methyl)silane ionises, takes up an electron and breaks into ions, in the gas", "formula": "CH9N3Si", "ligands": {"Me": "methyl", "NH2": "amido"}, "about": "Each species is calculated as one molecule in vacuum, in its lowest form found. Molecules are chosen to fill series, and some have never been made.", "series": ["The ions of MMe(NH2)3, in the gas", "The ions of Si(NH2)3X, in the gas", "The ions of SiMeX3, in the gas", "The ions of SiMe₄₋ₙ(NH2)ₙ, in the gas", "The ions of SiMe(NH2)ₙ, in the gas", "Ions by the loss of Me from MMe(NH2)3, in the gas", "Ions by the loss of X from Si(NH2)3X, in the gas", "Ions by the loss of Me from SiMeX3, in the gas", "Ions by the loss of Me from SiMe₄₋ₙ(NH2)ₙ, in the gas", "Ions by the loss of Me from SiMe(NH2)ₙ, in the gas", "Ions by the loss of NH2 from MMe(NH2)3, in the gas", "Ions by the loss of NH2 from Si(NH2)3X, in the gas", "Ions by the loss of X from SiMeX3, in the gas", "Ions by the loss of NH2 from SiMe₄₋ₙ(NH2)ₙ, in the gas", "Ions by the loss of NH2 from SiMe(NH2)ₙ, in the gas"], "method": {"program": "PySCF 2.15.1, with density fitting. Our own code converges most of its orbitals, by direct minimisation, moves the atoms, and does some of its sums in a faster order.", "structures": "Relaxed in ωB97X-D3(BJ) and def2-TZVP (def2-SVP on C and H past 12 atoms), with core potentials beyond Kr, and with diffuse s and p functions for an anion. Differences of its forces gave the harmonic vibrations. Hirshfeld's charges and spins rest on spherical, spin-restricted Hartree–Fock atoms in their ground configurations, with fractional fillings.", "search": "A neutral's shapes, conformers and spins were searched with the learned potential OrbMol-v2, and then with DFT. Each ion was relaxed in its likely spins, first in def2-SVP, from the neutral's structure, from forms that the potential proposed and, with up to 8 atoms, from stretched and bent ones. It's the lowest form that any start reached, even if its bonds changed. Other isomers weren't searched for, and may lie lower.", "energies": "Differences of single points on those structures, with all electrons and scalar relativity (X2C), in x2c-TZVPPall with diffuse s, p and d functions (on H, x2c-TZVPall with a diffuse s). Each electronic state is the lowest found in ωB97X-D3(BJ), and the other methods start from it. Open shells are unrestricted, and so is a singlet where that was found to lower it. The main method is ωB97M-V, whose VV10 term is added after convergence, and B2GP-PLYP is a double hybrid. Each species has the spin that is lowest in ωB97M-V, unless all three other functionals put another lower. PBE0, and r²SCAN more so, tend to spread a hole or an extra electron too widely, which makes such ions too stable. An anion counts only if it holds its electron, in ωB97M-V and at its own structure, since the energy of one that doesn't depends on the basis.", "CCSD(T)": "On BHandHLYP's determinant of the same state, in x2c-QZVPPall with diffuse s to f functions (on H, x2c-TZVPPall with diffuse s and p). The empty orbitals are cut to the natural ones with fillings over about 10⁻⁴, and MP2 adds the rest. The valence is correlated, with the outer core of groups 1 to 12 and the filled d shell of groups 13 and 14. It isn't extrapolated to a complete basis.", "shared_terms": "Every method's value includes the same spin–orbit shift, from two-component X2C with Boettger's screening, in a split-valence basis, with 30% exact and 70% non-collinear Slater exchange, whose spin part is scaled where a transition metal's spin would otherwise change. In tests that scaling itself lowered a state by up to 0.14 eV (2% of an ionisation energy), and which states had it isn't recorded. The shift can also miss much of a degenerate level's lowering, which matters most in small radicals of heavy metals. Adiabatic values and thresholds are for 0 K, with the same unscaled zero-point energies. Vertical ones have none. An affinity is positive where the anion lies below the neutral.", "neutrals_whose_search_was_refined_in_PBE0-D3(BJ)_in_dft": ["SiMe(NH2)3", "Si(NH2)3", "CH3", "SiMe(NH2)2", "NH2"]}, "checks_against_measurements": ["On 58 measured vertical ionisation energies of main-group molecules (all closed-shell, and mostly halides, hydrides and organics), ωB97M-V is off by a mean of 0.14 eV (1.3%), which passes the limit of 3% that was set beforehand, as do its trends. It had no case like this one, so this counts as unchecked.", "On 34 measured adiabatic ionisation energies of main-group molecules (mostly small hydrides, halides and alkyls, and none of Ga, In, Sn or Zn), ωB97M-V is off by a mean of 0.16 eV (1.6%), which passes the limit of 3% that was set beforehand, as do its trends. It had no case like this one, so this counts as unchecked.", "On 16 measured thresholds of dissociative ionisation (of halomethanes, three hydrides and three carbonyls), ωB97M-V is off by a mean of 0.25 eV (2.1%), which passes the limit of 3% that was set beforehand, as do its trends. It had no case like this one, so this counts as unchecked.", "Vertical affinities and the other thresholds have no check of their own."], "check_of_the_search": "120 of these molecules, of up to 25 atoms, were drawn at random and calculated again from other starts, with twice the search. Of 63 main-group ones, 59 kept their ionisation energies and adiabatic affinity within 0.05 eV (about 0.5% of an ionisation energy), and in 1 a value changed by over 0.2 eV or only one search found the ion. Of 57 with a transition metal, 54 kept their ionisation energies and adiabatic affinity within 0.05 eV (about 0.5% of an ionisation energy), and in none a value changed by over 0.2 eV or only one search found the ion.", "check_in_a_second_code": "Psi4 1.11 repeated ωB97M-V's single points for 56 small molecules drawn at random, from its own first guess and with no search for the electronic state. Of 99 adiabatic ionisation energies and affinities, 88 agree within 0.02 eV (about 0.2% of an ionisation energy, or 1% of an affinity), and 9 differ by over 0.1 eV. In 8 of those Psi4's total energies are the higher, as they would be if it stopped in a higher state. The median difference is 0.3 meV. ", "ionisation": {"vertical_ionisation_energy": {"eV": {"ωB97M-V": 9.14, "PBE0-D3(BJ)": 8.76, "r²SCAN-D4": 8.48, "B2GP-PLYP-D3(BJ)": 9.04, "CCSD(T)": 9.21}, "agreement": "They agree on its sign, and span 0.73 eV (8% of ωB97M-V's).", "of_which_eV": {"spin–orbit": 0.0}}, "adiabatic_ionisation_energy": {"eV": {"ωB97M-V": 8.48, "PBE0-D3(BJ)": 8.21, "r²SCAN-D4": 8.05, "B2GP-PLYP-D3(BJ)": 8.43, "CCSD(T)": 8.6}, "agreement": "They agree on its sign, and span 0.55 eV (6% of ωB97M-V's).", "of_which_eV": {"zero-point": -0.03, "spin–orbit": 0.0}}, "the_ion's_relaxation_from_the_neutral's_structure_in_ωB97M-V_eV": -0.63, "the_orbital_that_is_emptied_in_ωB97M-V": {"percent_on": {"N 2p": 98}, "rms_radius_Å": 1.9, "without_that_electron_it_is_a": "doublet"}}, "attachment": {"notes": ["At the neutral's structure, SiMe(NH2)3⁻ isn't bound in these calculations, so no vertical affinity is given.", "No form of SiMe(NH2)3⁻ was found that holds its electron and lies less than 1 eV above SiMe(NH2)3, in ωB97X-D3(BJ) and without zero-point energy."]}, "breaking": {"a_threshold_is": "The least energy that an electron has to bring, for two parts at rest in their lowest forms. An ion can appear later than that, since no barrier or rate of breaking is calculated, and attachment happens only at the molecule's resonances, which aren't calculated either. A negative threshold means that the step gives out energy. To break a bond into neutrals or an ion pair, an electron usually has to excite the molecule first, which can take several eV more than the energy given. Only the breaks that are listed were calculated, and another, such as one within a ligand or the loss of H2 or HX, may need less.", "breaks": [{"parts": [{"species": "Si(NH2)3", "name": "triamidosilicon", "spins": {"Si(NH2)3": "doublet", "Si(NH2)3⁺": "singlet", "Si(NH2)3⁻": "singlet"}, "in_ωB97M-V_eV": {"adiabatic ionisation energy": 5.23, "adiabatic electron affinity": 0.81}}, {"species": "CH3", "name": "methyl radical", "spins": {"CH3": "doublet", "CH3⁺": "singlet", "CH3⁻": "singlet"}, "in_ωB97M-V_eV": {"adiabatic ionisation energy": 9.74, "adiabatic electron affinity": 0.05}}], "thresholds": [{"bond dissociation energy at 0 K": "SiMe(NH2)3 → Si(NH2)3 + CH3", "eV": {"ωB97M-V": 4.09, "PBE0-D3(BJ)": 3.85, "r²SCAN-D4": 3.67, "B2GP-PLYP-D3(BJ)": 3.93, "CCSD(T)": 4.03}, "agreement": "They agree on its sign, and span 0.42 eV (10% of ωB97M-V's).", "of_which_eV": {"zero-point": -0.22, "spin–orbit": 0.0}}, {"dissociative ionisation": "e⁻ + SiMe(NH2)3 → Si(NH2)3⁺ + CH3 + 2 e⁻", "eV": {"ωB97M-V": 9.32, "PBE0-D3(BJ)": 9.27, "r²SCAN-D4": 9.13, "B2GP-PLYP-D3(BJ)": 9.23, "CCSD(T)": 9.37}, "agreement": "They agree on its sign, and span 0.24 eV (3% of ωB97M-V's).", "of_which_eV": {"zero-point": -0.15, "spin–orbit": 0.0}, "dissociation_energy_of_SiMe(NH2)3⁺_into_these_in_ωB97M-V_eV": 0.84}, {"dissociative ionisation": "e⁻ + SiMe(NH2)3 → Si(NH2)3 + CH3⁺ + 2 e⁻", "eV": {"ωB97M-V": 13.83, "PBE0-D3(BJ)": 13.84, "r²SCAN-D4": 13.82, "B2GP-PLYP-D3(BJ)": 13.7, "CCSD(T)": 13.84}, "agreement": "They agree on its sign, and span 0.14 eV (1% of ωB97M-V's).", "of_which_eV": {"zero-point": -0.18, "spin–orbit": 0.0}, "dissociation_energy_of_SiMe(NH2)3⁺_into_these_in_ωB97M-V_eV": 5.35}, {"dissociative attachment": "e⁻ + SiMe(NH2)3 → Si(NH2)3⁻ + CH3", "eV": {"ωB97M-V": 3.28, "PBE0-D3(BJ)": 3.25, "r²SCAN-D4": 3.12, "B2GP-PLYP-D3(BJ)": 3.26, "CCSD(T)": 3.22}, "agreement": "They agree on its sign, and span 0.16 eV (5% of ωB97M-V's).", "of_which_eV": {"zero-point": -0.25, "spin–orbit": 0.0}}, {"dissociative attachment": "e⁻ + SiMe(NH2)3 → Si(NH2)3 + CH3⁻", "eV": {"ωB97M-V": 4.04, "PBE0-D3(BJ)": 3.92, "r²SCAN-D4": 3.8, "B2GP-PLYP-D3(BJ)": 3.98, "CCSD(T)": 3.98}, "agreement": "They agree on its sign, and span 0.24 eV (6% of ωB97M-V's).", "of_which_eV": {"zero-point": -0.25, "spin–orbit": 0.0}}, {"ion pair": "e⁻ + SiMe(NH2)3 → Si(NH2)3⁺ + CH3⁻ + e⁻", "eV": {"ωB97M-V": 9.26, "PBE0-D3(BJ)": 9.35, "r²SCAN-D4": 9.26, "B2GP-PLYP-D3(BJ)": 9.28, "CCSD(T)": 9.32}, "agreement": "They agree on its sign, and span 0.09 eV (1% of ωB97M-V's).", "of_which_eV": {"zero-point": -0.18, "spin–orbit": 0.0}}]}, {"parts": [{"species": "SiMe(NH2)2", "name": "diamido(methyl)silicon", "spins": {"SiMe(NH2)2": "doublet", "SiMe(NH2)2⁺": "singlet", "SiMe(NH2)2⁻": "singlet"}, "in_ωB97M-V_eV": {"adiabatic ionisation energy": 5.28, "adiabatic electron affinity": 0.83}}, {"species": "NH2", "name": "amino radical", "spins": {"NH2": "doublet", "NH2⁺": "triplet", "NH2⁻": "singlet"}, "in_ωB97M-V_eV": {"adiabatic ionisation energy": 11.11, "adiabatic electron affinity": 0.67}}], "thresholds": [{"bond dissociation energy at 0 K": "SiMe(NH2)3 → SiMe(NH2)2 + NH2", "eV": {"ωB97M-V": 4.84, "PBE0-D3(BJ)": 4.56, "r²SCAN-D4": 4.46, "B2GP-PLYP-D3(BJ)": 4.71, "CCSD(T)": 4.79}, "agreement": "They agree on its sign, and span 0.38 eV (8% of ωB97M-V's).", "of_which_eV": {"zero-point": -0.23, "spin–orbit": 0.0}}, {"dissociative ionisation": "e⁻ + SiMe(NH2)3 → SiMe(NH2)2⁺ + NH2 + 2 e⁻", "eV": {"ωB97M-V": 10.12, "PBE0-D3(BJ)": 10.04, "r²SCAN-D4": 9.98, "B2GP-PLYP-D3(BJ)": 10.08, "CCSD(T)": 10.22}, "agreement": "They agree on its sign, and span 0.24 eV (2% of ωB97M-V's).", "of_which_eV": {"zero-point": -0.16, "spin–orbit": 0.0}, "dissociation_energy_of_SiMe(NH2)3⁺_into_these_in_ωB97M-V_eV": 1.64}, {"dissociative ionisation": "e⁻ + SiMe(NH2)3 → SiMe(NH2)2 + NH2⁺ + 2 e⁻", "eV": {"ωB97M-V": 15.95, "PBE0-D3(BJ)": 15.66, "r²SCAN-D4": 15.54, "B2GP-PLYP-D3(BJ)": 15.79, "CCSD(T)": 15.92}, "agreement": "They agree on its sign, and span 0.41 eV (3% of ωB97M-V's).", "of_which_eV": {"zero-point": -0.29, "spin–orbit": 0.0}, "dissociation_energy_of_SiMe(NH2)3⁺_into_these_in_ωB97M-V_eV": 7.47}, {"dissociative attachment": "e⁻ + SiMe(NH2)3 → SiMe(NH2)2⁻ + NH2", "eV": {"ωB97M-V": 4.01, "PBE0-D3(BJ)": 3.95, "r²SCAN-D4": 3.9, "B2GP-PLYP-D3(BJ)": 4.04, "CCSD(T)": 3.97}, "agreement": "They agree on its sign, and span 0.14 eV (3% of ωB97M-V's).", "of_which_eV": {"zero-point": -0.27, "spin–orbit": 0.0}}, {"dissociative attachment": "e⁻ + SiMe(NH2)3 → SiMe(NH2)2 + NH2⁻", "eV": {"ωB97M-V": 4.17, "PBE0-D3(BJ)": 4.02, "r²SCAN-D4": 3.93, "B2GP-PLYP-D3(BJ)": 4.06, "CCSD(T)": 4.07}, "agreement": "They agree on its sign, and span 0.24 eV (6% of ωB97M-V's).", "of_which_eV": {"zero-point": -0.24, "spin–orbit": 0.0}}, {"ion pair": "e⁻ + SiMe(NH2)3 → SiMe(NH2)2⁺ + NH2⁻ + e⁻", "eV": {"ωB97M-V": 9.45, "PBE0-D3(BJ)": 9.5, "r²SCAN-D4": 9.44, "B2GP-PLYP-D3(BJ)": 9.43, "CCSD(T)": 9.5}, "agreement": "They agree on its sign, and span 0.07 eV (1% of ωB97M-V's).", "of_which_eV": {"zero-point": -0.17, "spin–orbit": 0.0}}]}], "notes": ["In ωB97M-V the lowest dissociative ionisation here is e⁻ + SiMe(NH2)3 → Si(NH2)3⁺ + CH3 + 2 e⁻, at 9.32 eV. It's the lowest in the other methods too.", "In ωB97M-V the lowest dissociative attachment here is e⁻ + SiMe(NH2)3 → Si(NH2)3⁻ + CH3, at 3.28 eV. It's the lowest in the other methods too."]}, "structures": [{"species": "SiMe(NH2)3", "spin": "singlet", "in_ωB97X-D3(BJ)": {"parts": [{"part": "Si", "count": 1, "Hirshfeld_charge_e": 0.45}, {"part": "Me", "count": 1, "distances_Å": {"Si–C": 1.868}, "Hirshfeld_charge_e": -0.1}, {"part": "NH2", "count": 3, "distances_Å": {"Si–N": 1.725}, "Hirshfeld_charge_e": -0.12}], "angles_degrees": {"C–Si–N": [105, 119], "N–Si–N": [103, 104, 121]}, "zero_point_energy_eV": 3.166, "atoms_Å": "Si 0.000 0.000 0.000; C -1.463 -1.079 0.430; H -2.404 -0.616 0.096; H -1.376 -2.067 -0.048; H -1.538 -1.241 1.519; N 1.393 -0.905 0.467; H 2.317 -0.530 0.315; H 1.367 -1.490 1.287; N 0.301 0.379 -1.648; H 0.683 -0.317 -2.268; H -0.284 1.042 -2.132; N -0.336 1.536 0.711; H 0.313 2.300 0.600; H -0.816 1.591 1.596"}}, {"species": "SiMe(NH2)3⁺", "spin": "doublet", "⟨S²⟩_in_ωB97M-V": 0.76, "starts_relaxed": {"by the learned potential": 32, "by DFT": 3}, "in_ωB97X-D3(BJ)": {"parts": [{"part": "Si", "count": 1, "Hirshfeld_charge_e": 0.55, "Hirshfeld_spin": 0.02}, {"part": "Me", "count": 1, "distances_Å": {"Si–C": 1.828}, "Hirshfeld_charge_e": 0.04, "Hirshfeld_spin": 0.0}, {"part": "NH2", "count": 1, "distances_Å": {"Si–N": 1.672}, "Hirshfeld_charge_e": 0.01, "Hirshfeld_spin": 0.01}, {"part": "NH2", "count": 2, "distances_Å": {"Si–N": 1.764}, "Hirshfeld_charge_e": 0.2, "Hirshfeld_spin": 0.49}], "angles_degrees": {"C–Si–N": [112, 117], "N–Si–N": [88, 112]}, "zero_point_energy_eV": 3.139, "atoms_Å": "Si 0.000 0.000 0.000; C 1.126 -1.238 -0.734; H 2.163 -0.869 -0.730; H 1.101 -2.188 -0.176; H 0.840 -1.451 -1.777; N -0.073 1.493 -0.749; H -0.632 2.282 -0.462; H 0.465 1.693 -1.579; N -1.605 -0.659 0.315; H -1.771 -1.628 0.570; H -2.419 -0.076 0.486; N 0.214 0.155 1.743; H 0.490 -0.617 2.342; H -0.143 0.942 2.278"}}], "run_times": ["ωB97X-D3(BJ) relaxations of a neutral species, with its vibrations, and its single points in four functionals and with spin–orbit coupling, and its ions at that structure, its Hartree–Fock orbitals and its dipole in small fields, in PySCF, 5 runs (3 to 14 atoms): 35 to 627 s each on 4 vCPUs (AMD EPYC).", "CCSD(T) in a quadruple-zeta basis, in PySCF, 9 runs (10 to 14 atoms): 56 to 1,126 s each on 8 vCPUs (AMD EPYC).", "search over the ions' shapes, conformers and spins, with the learned potential OrbMol-v2, 5 runs (3 to 14 atoms): 16 to 67 s each on 4 vCPUs (AMD EPYC).", "ωB97X-D3(BJ) relaxations of a cation, with its vibrations, and its single points in four functionals and with spin–orbit coupling, in PySCF, 5 runs (3 to 14 atoms): 17 to 987 s each on 4 vCPUs (AMD EPYC).", "ωB97X-D3(BJ) relaxations of an anion, in PySCF (14 atoms): 228 s on 4 vCPUs (AMD EPYC).", "ωB97X-D3(BJ) relaxations of an anion, with its vibrations, and its single points in four functionals and with spin–orbit coupling, in PySCF, 4 runs (3 to 11 atoms): 26 to 474 s each on 4 vCPUs (AMD EPYC, Intel Xeon).", "CCSD(T) in a quadruple-zeta basis, in PySCF, 6 runs (3 to 4 atoms): 9 to 14 s each on 4 vCPUs (AMD EPYC)."]}